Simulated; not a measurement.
{"formula": "FePt", "space_group": "P4/mmm", "property": "relaxed structure and ground state", "method": {"name": "optB88-vdW", "program": "VASP 6.6.1", "in_general": "The crystal is relaxed with density functional theory in VASP, a plane-wave PAW code, using optB88-vdW, a nonlocal van der Waals functional, with spin. DFT starts from a learned potential's guess (PET-MAD or PET-OMat) where that lies near the starting structure, and from the starting structure too where the guess goes far. A few collinear magnetic orders are tried wherever a moment survives, and the relaxation keeps the starting symmetry unless such an order lowers it. All this is at 0 K, for perfectly ordered crystals, without zero-point energy, spin–orbit coupling or a Hubbard U. VASP gives the energies, forces and stresses, and our own optimiser moves the atoms and the cell, with the stress corrected for the finite cutoff.", "caveats": ["This functional's exchange is a GGA's, which makes a magnetic insulator's gap far too narrow, or closes it. In our test rev-vdW-DF2 gave NiCl₂ 1.0 eV, where HSE06 gave 4.2."]}, "notes": ["This functional's exchange is a GGA's, which makes a magnetic insulator's gap far too narrow, or closes it. In our test rev-vdW-DF2 gave NiCl₂ 1.0 eV, where HSE06 gave 4.2."], "caution": "Some of these results are doubtful; see the notes after them.", "structure": {"cell": {"a": 2.73, "c": 3.758}, "sites": [["Fe", "1a", 0, 0, 0], ["Pt", "1d", 0.5, 0.5, 0.5]], "relaxed_in": "optB88-vdW", "starting_structure": "a measured one from the Crystallography Open Database", "before_relaxation": {"space_group": "P4/mmm", "cell": {"a": 2.722, "c": 3.7}, "sites": [["Fe", "1a", 0, 0, 0], ["Pt", "1d", 0.5, 0.5, 0.5]]}}, "values": {"volume_Å3_per_atom": 14.0, "density_g_per_cm3": 14.88, "formation_energy_eV_per_atom": -0.219, "band_gap_eV": 0.0, "magnetic_order": "ferromagnetic", "net_spin_moment_μB_per_formula_unit": 3.25, "largest_atomic_spin_moment_μB": 2.94}, "measured": ["Measured at an unlisted temperature: a = 2.722 Å and c = 3.700 Å (Yuasa et al., Journal of the Physical Society of Japan 63, 3129, 1994; COD 1540807). The relaxed volume is 2.2% larger."], "notes_on_the_results": {"notes": ["Relaxed FePt: space group P4/mmm, 2 atoms in the primitive cell, 14.00 Å³ per atom, 14.88 g/cm³", "Neighbours: Fe has 8 Pt at 2.69 Å and 4 Fe at 2.73 Å [cuboctahedron]. Pt has 8 Fe at 2.69 Å and 4 Pt at 2.73 Å [cuboctahedron].", "Formation energy: −0.219 eV per atom, from ferromagnetic bcc Fe (space group Im-3m) and fcc Pt (space group Fm-3m).", "Magnetism: undecided, since the lowest states are too close to rank with confidence. One has opposed spins and no net moment, and the results here are for another, which is ferromagnetic, with a net moment of 3.25 μB per formula unit (μ₀M = 1.354 T). The moments within atomic spheres, whose radii are about 0.4 of each atom's shortest bond and so grow with it, are Fe 2.94, Pt 0.37 μB.", "This is the lowest state found from ten collinear starts. On the structure relaxed from parallel spins, rougher runs with fewer k-points give the states these energies in meV per Fe, by the share of Fe–Fe pairs that are opposed: parallel, 0; none at 2.73 Å, all at 3.76 Å and none at 3.86 Å, +8.4; half at 2.73 Å, none at 3.76 Å and all at 3.86 Å, +27; 1/4 at 2.73 Å, none at 3.76 Å and half at 3.86 Å, +35; all at 2.73 Å, all at 3.76 Å and none at 3.86 Å, +74. With each relaxed and with the full k-points, the best other state lies 1.7 meV per Fe higher. The list leaves out further states, from +106 up.", "Band gap (optB88-vdW): none, so it is a metal. The density of states at the Fermi level, averaged over about 0.1 eV, is 0.66 per eV per atom. Its spin polarisation is 41%, in favour of the minority spin."]}, "run_times": {"this_calculation": ["VASP, optB88-vdW single point, 15 runs (light settings): from 16 s (2 atoms, 150 k-points, spin-polarised) to 3.2 min (8 atoms, 360 k-points, spin-polarised) on 16 vCPUs, summing to 14 min.", "The learned potential PET-OMat, finite-difference Hessian to precondition DFT's relaxation, 5 runs: from 9 s (2 atoms) to 10 s (4 atoms) on 4 vCPUs (AMD EPYC), summing to 49 s.", "VASP, optB88-vdW relaxation, 5 runs (spin-polarised): from 2.0 min (2 atoms, 1,694 k-points, 3 steps) to 39 min (4 atoms, 320 k-points, 5 steps) on 16 vCPUs, summing to 53 min.", "VASP, optB88-vdW single point with band energies (2 atoms, 3,872 k-points, bands at 343 k-points, spin-polarised): 79 s on 16 vCPUs (AMD EPYC).", "Together these used 18 vCPU-hours."]}}